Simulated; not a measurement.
{"film": "amorphous In–Zn oxide (In:Zn = 5:1)", "defect": "one H in an oxygen vacancy", "method": "Plane-wave PAW DFT in VASP 6.6.1, with the potentials In_d, Ga_d_GW, Zn, O and H, at 450 eV, in a periodic amorphous cell of about 72 metal atoms, made self-consistent at the one k-point (¼, ¼, ¼). Each run begins with a rough one in PBEsol, which in a charged cell gives a BRMIX warning, as it starts from neutral atoms. Every run is a single point at a structure that r²SCAN relaxed in our DFT code, in a cell that a learned potential had quenched. A defect's structure is a minimum from a search about one site. It needn't be the lowest there, nor its charge the stable one. The cell has one defect for about 100 O, and a uniform background cancels any charge. Its O are matched to the perfect film's by the least movement, which also names any vacant site, and a distance from the defect is from the nearest of that site and its H. r²SCAN and LAK are meta-GGAs, and HSE06 is a screened hybrid. A quadrupole coupling, as NMR sees it, is C_Q = eQV_zz/h, where V_zz is the largest principal value in size of the electric field gradient at the nucleus, with the atoms at rest and no spin. η is that tensor's asymmetry, from 0 to 1, and near 1 the sign of C_Q means little. Q is 2.85783 for ²H, −25.58 for ¹⁷O, 772 for ¹¹⁵In, 107 for ⁷¹Ga and 122 for ⁶⁷Zn, in mb (Pyykkö, Mol. Phys. 116, 1328, 2018), the last good to 8%. The cores are frozen, so their polarisation is left out. The atoms described are any H, any hydroxyl's O, the nearest metal to any H on metal and, where electrons are trapped, the nearby metal or pair of metals whose spheres gain most s electrons in r²SCAN. Beside an H, those must also match the metals that hold the electrons in our DFT code. If that leaves no O or no metal, the most changed one is added, which is that within 4 Å whose 1s level the defect moves most, up or down. In, Ga and Zn count as bonded to O within 2.65, 2.35 and 2.5 Å, and to H within 2.45, 2.2 and 2.25, and H to O within 1.3. Sites with no such form, which can be most of them, give no value. Two sites that lead to one form count once, and a quantity is over those that have it in all its methods.", "film's_making": "The film is modelled by 7 cubic, periodic and stoichiometric cells of 174 atoms, with no surface and no hydrogen of their own. A learned potential cooled each from a melt, at 30 K/ps from 1,900 to 700 K, at no pressure. Most compositions were cooled more slowly, but those like this one then tend to crystallise. 1 more of this film's cells was dropped for beginning to crystallise. r²SCAN relaxed the cells to zero pressure, though a cube keeps a shear stress of about 1 GPa, and aged them: it put a vacancy (neutral, and +2) or a proton at each O, or a hydride beside each metal atom, relaxed, undid that and relaxed again, and kept any form that was over 0.04 eV lower with no O–O or metal–metal bond. A wider search can still find lower ones. A sputtered or ALD film isn't made so, and its structure may differ.", "known_errors": "Against PySCF's r²SCAN with all electrons in 11 small molecules, the gradients at In, Ga and Zn were on average 10 to 12% too small with the usual potentials, and 2 to 4% with semicore ones, which free the next s and p shells. With either they were about 4% too small at O, and 3% too large at H. In four cells of amorphous InGaZnO₄, semicore potentials raised In's by 10%, Ga's by 9% and Zn's by 4%. No value here is corrected for that. In five defects' cells with the usual potentials, a cutoff of 600 eV or four k-points moved an element's in r²SCAN by under 1% on average. No larger cell was tried, and no second code has repeated a film.", "lab_check": "Against seven measured couplings of Zn, Ga and O in crystalline oxides and hydroxides, r²SCAN's median miss was 20%, which misses our bar of 15%, LAK's 20% and HSE06's 18%. r²SCAN's were 20 to 26% too small at three Ga, 43% at the one Zn, and up to 17% too large at three O. With semicore potentials, which we tried afterwards, its median miss was 18%. We found none at In or H, or in a film.", "summary_of": "Quadrupole couplings", "density_g/cm³": 6.63, "cells": 7, "the size of ²H's C_Q at an H on metal at charge +1, in MHz": {"values": 21, "how_many_of_those_are_of_a_form_that": {"leaves a lasting rearrangement of the film": 3, "lies over another that a wider search found at its site": 1}, "mean": {"r²SCAN": 0.046, "LAK": 0.048, "HSE06": 0.048}, "standard_deviation": {"r²SCAN": 0.014, "LAK": 0.014, "HSE06": 0.014}, "least": {"r²SCAN": 0.014, "LAK": 0.014, "HSE06": 0.014}, "most": {"r²SCAN": 0.078, "LAK": 0.081, "HSE06": 0.081}, "mean_by_the_atom's_neighbours,_or_for_a_hydroxyl's_H_by_its_O's": {"In2 (10 values)": {"r²SCAN": 0.048, "LAK": 0.05, "HSE06": 0.049}, "In3 (4 values)": {"r²SCAN": 0.043, "LAK": 0.045, "HSE06": 0.044}, "InZn (4 values)": {"r²SCAN": 0.058, "LAK": 0.06, "HSE06": 0.06}}}, "the size of ²H's C_Q at an H on metal at charge −1 (with two electrons trapped on metals), in MHz": {"values": 13, "how_many_of_those_are_of_a_form_that": {"is shallow in r²SCAN, and may ionise in a larger cell": 10, "lies over another that a wider search found at its site": 3, "is of a sort that in HSE06 is almost never as stable as charge +1, except in Ga-rich films with no In": 13, "relaxes to another structure in HSE06": 4}, "mean": {"r²SCAN": 0.052, "LAK": 0.054, "HSE06": 0.053}, "standard_deviation": {"r²SCAN": 0.018, "LAK": 0.019, "HSE06": 0.019}, "least": {"r²SCAN": 0.02, "LAK": 0.02, "HSE06": 0.022}, "most": {"r²SCAN": 0.077, "LAK": 0.08, "HSE06": 0.078}}, "the size of ¹¹⁵In's C_Q at a metal with a share of the trapped electrons at charge −1 (with two electrons trapped on metals), in MHz": {"values": 21, "how_many_of_those_are_of_a_form_that": {"is shallow in r²SCAN, and may ionise in a larger cell": 15, "lies over another that a wider search found at its site": 4, "is of a sort that in HSE06 is almost never as stable as charge +1, except in Ga-rich films with no In": 21, "relaxes to another structure in HSE06": 6}, "mean": {"r²SCAN": 243, "LAK": 253, "HSE06": 259}, "standard_deviation": {"r²SCAN": 68, "LAK": 71, "HSE06": 73}, "least": {"LAK": 150, "HSE06": 164}, "most": {"r²SCAN": 416, "LAK": 431, "HSE06": 440}, "mean_by_the_atom's_neighbours,_or_for_a_hydroxyl's_H_by_its_O's": {"3 O (5 values)": {"r²SCAN": 289, "LAK": 301, "HSE06": 306}, "4 O (12 values)": {"r²SCAN": 215, "LAK": 225, "HSE06": 229}}}, "the size of ¹¹⁵In's C_Q at the nearest metal to an H on metal at charge +1, in MHz": {"values": 14, "how_many_of_those_are_of_a_form_that": {"leaves a lasting rearrangement of the film": 1, "lies over another that a wider search found at its site": 1}, "mean": {"r²SCAN": 208, "LAK": 206, "HSE06": 218}, "standard_deviation": {"r²SCAN": 76, "LAK": 75, "HSE06": 80}, "least": {"r²SCAN": 137, "LAK": 136, "HSE06": 142}, "most": {"r²SCAN": 367, "LAK": 364, "HSE06": 384}, "mean_by_the_atom's_neighbours,_or_for_a_hydroxyl's_H_by_its_O's": {"4 O and 1 H (7 values)": {"r²SCAN": 223, "LAK": 221, "HSE06": 234}, "5 O and 1 H (6 values)": {"r²SCAN": 163, "LAK": 162, "HSE06": 170}}}, "the size of ¹¹⁵In's C_Q at the nearest metal to an H on metal at charge −1 (with two electrons trapped on metals), in MHz": {"values": 11, "how_many_of_those_are_of_a_form_that": {"is shallow in r²SCAN, and may ionise in a larger cell": 8, "lies over another that a wider search found at its site": 2, "is of a sort that in HSE06 is almost never as stable as charge +1, except in Ga-rich films with no In": 11, "relaxes to another structure in HSE06": 3}, "mean": {"r²SCAN": 296, "LAK": 294, "HSE06": 311}, "standard_deviation": {"r²SCAN": 101, "LAK": 101, "HSE06": 107}, "least": {"r²SCAN": 152, "LAK": 152, "HSE06": 160}, "most": {"r²SCAN": 427, "LAK": 425, "HSE06": 448}, "mean_by_the_atom's_neighbours,_or_for_a_hydroxyl's_H_by_its_O's": {"4 O and 1 H (7 values)": {"r²SCAN": 325, "LAK": 322, "HSE06": 342}, "5 O and 1 H (3 values)": {"r²SCAN": 186, "LAK": 186, "HSE06": 194}}}, "the size of ¹⁷O's C_Q at the most changed O within 4 Å at charge +1, in MHz": {"values": 21, "how_many_of_those_are_of_a_form_that": {"leaves a lasting rearrangement of the film": 3, "lies over another that a wider search found at its site": 1}, "mean": {"r²SCAN": 2.9, "LAK": 2.7, "HSE06": 3.06}, "standard_deviation": {"r²SCAN": 1.4, "LAK": 1.28, "HSE06": 1.47}, "least": {"r²SCAN": 1.17, "LAK": 1.09, "HSE06": 1.23}, "most": {"r²SCAN": 5.74, "LAK": 5.19, "HSE06": 6.07}, "mean_by_the_atom's_neighbours,_or_for_a_hydroxyl's_H_by_its_O's": {"In3Zn (8 values)": {"r²SCAN": 3.17, "LAK": 2.96, "HSE06": 3.34}, "In4 (9 values)": {"r²SCAN": 1.95, "LAK": 1.85, "HSE06": 2.07}}}, "the size of ¹⁷O's C_Q at the most changed O within 4 Å at charge −1 (with two electrons trapped on metals), in MHz": {"values": 13, "how_many_of_those_are_of_a_form_that": {"is shallow in r²SCAN, and may ionise in a larger cell": 10, "lies over another that a wider search found at its site": 3, "is of a sort that in HSE06 is almost never as stable as charge +1, except in Ga-rich films with no In": 13, "relaxes to another structure in HSE06": 4}, "mean": {"r²SCAN": 3.06, "LAK": 2.83, "HSE06": 3.26}, "standard_deviation": {"r²SCAN": 1.22, "LAK": 1.13, "HSE06": 1.28}, "least": {"r²SCAN": 0.8, "LAK": 0.71, "HSE06": 0.89}, "most": {"r²SCAN": 5.44, "LAK": 4.99, "HSE06": 5.73}, "mean_by_the_atom's_neighbours,_or_for_a_hydroxyl's_H_by_its_O's": {"In3 (4 values)": {"r²SCAN": 3.85, "LAK": 3.52, "HSE06": 4.11}, "In4 (7 values)": {"r²SCAN": 2.57, "LAK": 2.42, "HSE06": 2.73}}}, "the size of ⁶⁷Zn's C_Q at the nearest metal to an H on metal at charge +1, in MHz": {"values": 7, "how_many_of_those_are_of_a_form_that": {"leaves a lasting rearrangement of the film": 2}, "mean": {"r²SCAN": 16.1, "LAK": 16.4, "HSE06": 16.7}, "standard_deviation": {"r²SCAN": 3.7, "LAK": 3.7, "HSE06": 3.7}, "least": {"r²SCAN": 12.6, "LAK": 12.8, "HSE06": 12.9}, "most": {"r²SCAN": 20.6, "LAK": 21.0, "HSE06": 21.0}}}